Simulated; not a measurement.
{"formula": "Fe2Sb3Se", "space_group": "Pm", "property": "relaxed structure and formation energy", "method": {"name": "r²SCAN", "program": "dft", "known_error": "On magnetic metals in our tests, it missed measured formation enthalpies by 0.08 eV per atom and volumes by 2% on average. Its competing phases and elements may have used any of our builds. Put on one zero, their energies agreed within 0.13 meV per atom in nine of ten, but about one magnetic run in fifty ended in another state."}, "notes": ["A learned potential took the relaxation's first steps, and DFT finished it. No distortion of lower symmetry was looked for, except any that an order of spins or orbitals brings, so the crystal may be unstable against one.", "The values with spin–orbit coupling rest on a further run, with no atom moved and the spins started along c. All the others leave it out.", "The hull is built from a list of measured and predicted phases of these elements, in the same method. Most of those were relaxed by a learned potential and then loosely by DFT, which in a few left the potential's cell as it was.", "In our tests the cohesive energies of 22 transition metals missed by 0.4 eV per atom on average, and a compound carries its elements' errors in proportion.", "The states at the Fermi level are averaged over about 0.1 eV.", "A label such as Fe1 counts that element's sites, in the structure's order.", "Our list of phases has no other structure of this formula, so none was compared.", "r²SCAN can give a metal moments that are too large, or that the real one lacks, and can choose the wrong order.", "r²SCAN puts the magnetic metals Cr, Fe and Co too low in energy beside many of their compounds, so this crystal's energy above the hull may be too high."], "structure": {"cell": {"a": 5.452, "b": 3.463, "c": 6.394, "beta": 91.58}, "sites": [["Fe", "1a", 0, 0, 0], ["Fe", "1b", 0.4731, 0.5, 0.4808], ["Sb", "1a", 0.1792, 0, 0.6372], ["Sb", "1a", 0.7827, 0, 0.3457], ["Sb", "1b", 0.6853, 0.5, 0.8505], ["Se", "1b", 0.286, 0.5, 0.1298]], "relaxed_in": "r²SCAN", "before_relaxation": {"source": "a calculated one from the Open Quantum Materials Database", "space_group": "Pm", "cell": {"a": 5.595, "b": 3.267, "c": 6.34, "beta": 91.85}, "sites": [["Fe", "1a", 0, 0, 0], ["Fe", "1b", 0.4715, 0.5, 0.4787], ["Sb", "1a", 0.1748, 0, 0.6365], ["Sb", "1a", 0.7835, 0, 0.344], ["Sb", "1b", 0.6777, 0.5, 0.8434], ["Se", "1b", 0.2837, 0.5, 0.1316]]}}, "values": {"formation_energy_eV_per_atom": -0.016, "energy_above_hull_meV_per_atom": 121, "cohesive_energy_eV_per_atom": 3.26, "band_gap_eV": 0.0, "states_at_fermi_level_per_eV_per_atom": 0.37, "unenhanced_sommerfeld_coefficient_mJ_per_K2_per_mol_of_atoms": 0.87, "density_g_per_cm3": 7.65, "volume_Å3_per_atom": 20.12, "magnetic_order": "ferrimagnetic", "kind_of_order_is_decided_in_this_method": true, "net_moment_μB_per_formula_unit": 0.08, "formation_energy_with_spin_orbit_eV_per_atom": -0.014, "band_gap_with_spin_orbit_eV": 0.0, "states_at_fermi_level_with_spin_orbit_per_eV_per_atom": 0.37, "dimensions_of_bonding": 3, "is_polar": true, "nearest_neighbours_Å": {"Fe–Se": 2.44, "Fe–Sb": 2.54}, "neighbours": {"Fe1": "2 Se at 2.46 Å and 4 Sb (2 at 2.54 and 2 at 2.60 Å)", "Fe2": "1 Se at 2.44 Å and 5 Sb (4 at 2.58 and 1 at 2.60 Å)", "Sb1": "3 Fe (1 at 2.54 and 2 at 2.58 Å) and 1 Sb at 2.82 Å", "Sb2": "3 Fe (1 at 2.54 and 2 at 2.58 Å) and 1 Sb at 2.82 Å", "Sb3": "3 Fe at 2.60 Å and 1 Se at 2.85 Å [1 more Se at 3.69 Å]", "Se": "3 Fe (1 at 2.44 and 2 at 2.46 Å) and 1 Sb at 2.85 Å"}, "shortest_distances_of_other_pairs_Å": {"Fe–Fe": 3.46}, "lowest_mixture_of_other_formulas": [{"formula": "Sb", "share_of_atoms": 0.5}, {"formula": "FeSe", "space_group": "P4/nmm", "share_of_atoms": 0.333, "formation_energy_eV_per_atom": -0.411, "structure_is_from": "the Materials Project"}, {"formula": "Fe", "share_of_atoms": 0.167}], "energy_above_that_mixture_meV_per_atom": 121}, "notes_on_the_results": {"notes": ["The formation energy is relative to ferromagnetic bcc Fe, rhombohedral Sb and trigonal Se."]}, "run_times": {"relaxation_and_ground_state": ["The learned potential PET-OMat, first guess at the structure, which DFT may not use (6 atoms): 10 s on 4 vCPUs (AMD EPYC).", "r²SCAN single point, 16 runs (6 atoms): from 15 s (280 k-points, light settings) to 43 s (288 k-points, spin-polarised, light settings) on 4 vCPUs (AMD EPYC), summing to 7.6 min.", "r²SCAN single point, 24 runs (spin-polarised): from 11 s (12 atoms, 140 k-points, light settings) to 34 s (12 atoms, 360 k-points) on 16 vCPUs (AMD EPYC), summing to 7.7 min.", "r²SCAN relaxation, 6 runs (spin-polarised): from 28 s (6 atoms, 320 k-points, 7 steps) to 55 s (6 atoms, 280 k-points, 11 steps) on 16 vCPUs (AMD EPYC), summing to 4.3 min.", "r²SCAN single point with band energies (6 atoms, 720 k-points, bands at 492 k-points, spin-polarised): 26 s on 16 vCPUs (AMD EPYC).", "r²SCAN single point with density of states (6 atoms, 180 k-points, 1,440-point k-mesh for the density of states, spin-polarised): 12 s on 16 vCPUs (AMD EPYC).", "r²SCAN+SOC single point with density of states (6 atoms, 180 k-points, 1,440-point k-mesh for the density of states): 75 s on 16 vCPUs (AMD EPYC).", "Together these used 4.2 vCPU-hours."]}}